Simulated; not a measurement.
{"formula": "HfFe2", "space_group": "P6_3/mmc", "property": "band gap", "method": {"name": "HSE06, without phonons or spin–orbit coupling", "program": "dft", "known_error": "In our tests HSE06 closed several narrow gaps, of up to 0.3 eV, and an optical one of 0.75 eV. A zero can also be false where the real crystal has a lower symmetry."}, "notes": ["The remaining notes are on the crystal's structure and ground state.", "r²SCAN puts the magnetic metals Cr, Fe and Co too low in energy beside many of their compounds, so one that has been made can seem unstable, most of all where that element is among its competing phases.", "r²SCAN can give a metal moments that are too large, or that the real one lacks, and can choose the wrong order."], "values": {"band_gap_eV": 0.0}, "structure": {"cell": {"a": 4.978, "c": 16.24}, "sites": [["Hf", "4e", 0, 0, 0.0941], ["Hf", "4f", "1/3", "2/3", 0.1561], ["Fe", "4f", "1/3", "2/3", 0.6243], ["Fe", "6g", 0.5, 0, 0], ["Fe", "6h", 0.8342, 0.6684, 0.25]], "relaxed_in": "r²SCAN", "starting_structure": "a calculated one from the Materials Project"}, "ground_state": {"method": "r²SCAN", "program": "dft", "energy_above_hull_meV_per_atom": 8, "band_gap_eV": 0.0, "band_gap_with_spin_orbit_eV": 0.0, "magnetic_order": "ferrimagnetic"}, "notes_on_the_results": {"notes": ["Neither spin has a gap at the Fermi level in HSE06.", "The remaining notes are on the crystal's structure and ground state.", "The crystal lies 8 meV per atom above another structure of this formula, one from the Materials Project in space group Fd-3m."]}, "run_times": {"this_property": ["HSE06 single point with band energies (24 atoms, 54 k-points, bands at 6 k-points, spin-polarised): 2.2 min on 32 vCPUs (AMD EPYC).", "HSE06 single point (24 atoms, 54 k-points, spin-polarised): 2.2 min on 16 vCPUs (AMD EPYC).", "Together these used 1.7 vCPU-hours."]}}